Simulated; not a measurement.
{"formula": "WSi2", "space_group": "P6_222", "property": "point defect", "of": {"defect": "P on Si's site"}, "method": {"name": "r²SCAN supercell at one k-point, searched from several starting structures in PBEsol, corrected for its size, and set against HSE06's band edges", "program": "VASP 6.6.1, with our DFT code for the band edges and the permittivity, and pydefect 0.10.1 for the correction", "known_error": "Twenty donors' levels were 0.15 eV from measured ones on average, but the seven deeper than 0.1 eV were 0.4 off and the worst 1.4; formation energies were 0.5 eV off for Schottky and Frenkel pairs, nearly all in halides, and a like calculation of neutral oxygen vacancies was 0.8 eV off."}, "notes": ["Charges from +1 to −1 were calculated, in a supercell of 72 atoms whose images lie 10.3 Å apart. There, at one mean-value k-point, away from Γ, VASP relaxed eight defect structures with PBEsol, and then, with r²SCAN, the best at each charge that the defect held. A relaxation stops, often at its first step in the second functional, once it is predicted to gain under 4 meV more in the first or 8 meV in the second, and that gain is counted. One that runs out of steps may have up to 50 meV left. The size correction (after Kumagai and Oba) uses a static permittivity of 48 to 52 by axis.", "A DX centre isn't ruled out, since the search has missed that deep state of charge −1 in other such donors. Only the nearest neighbours are listed, so longer bonds may be left out.", "The remaining notes are on the crystal's structure and ground state.", "A real form can lie above another if it is made at high pressure or temperature. DFT can also misrank two forms, as r²SCAN puts rutile above anatase, and hcp Co above bcc.", "In an intermetallic compound, boride, carbide or silicide of a transition metal, the gap in r²SCAN can be too wide as well as too narrow."], "values": {"host_band_gap_eV": 0.44, "stable_charges": [1, 0], "transition_levels": [{"charges": "+1/0", "above_valence_band_eV": 0.44, "below_conduction_band_eV": 0.0, "kind": "shallow donor"}], "formation_energy_with_fermi_level_at_valence_band_top_eV": {"+1": 1.25, "0": 1.68}, "formation_energy_with_fermi_level_in_mid_gap_eV": 1.46, "growth_for_these_energies": {"favours_the_defect": "most", "chemical_potentials_from_elements_at_0_K_eV": {"P": -0.32, "Si": -0.05}, "in_equilibrium_with": ["solid WP₂ from our own calculations"]}}, "structure": {"cell": {"a": 4.58, "c": 6.609}, "sites": [["W", "3c", 0.5, 0, 0], ["Si", "6i", 0.1636, 0.3272, 0]], "relaxed_in": "r²SCAN", "starting_structure": "a calculated one from the Materials Project"}, "ground_state": {"method": "r²SCAN", "program": "our DFT code", "energy_above_hull_meV_per_atom": 72, "magnetic_order": "none"}, "notes_on_the_results": {"notes": ["Aligned by the mean electrostatic potential, HSE06's valence-band top lies 0.16 eV below r²SCAN's, and its conduction-band bottom 0.13 eV above r²SCAN's, whose gap is 0.15 eV with the supercell's settings. These values leave out spin–orbit coupling, which narrows the ground state's gap by 0.02 eV. Unless it is said below, a deep level stays put while those edges move, so its depth changes by that edge's shift.", "The level (+1/0) is shallow: no deeper state of its electron was found by a search that began in PBEsol, and a hydrogen-like model with a calculated band mass of 0.38 free-electron masses binds it by under 0.01 eV.", "At a charge of +1, it has 5 W at 2.53 to 2.64 Å and 5 Si at 2.58 to 2.71 Å, where Si had 5 Si at 2.56 to 2.67 Å and 5 W at 2.58 to 2.67 Å.", "The remaining notes are on the crystal's structure and ground state.", "The crystal lies 72 meV per atom above another structure of this formula, a measured one (COD 1532195) in space group I4/mmm."]}, "run_times": {"this_property": ["Our DFT code, r²SCAN single point (9 atoms, 100 k-points): 5 s on 4 vCPUs (AMD EPYC).", "Our DFT code, HSE06 single point with band energies (9 atoms, 144 k-points, bands at 3 k-points): 39 s on 16 vCPUs (AMD EPYC).", "Our DFT code, r²SCAN single point with band energies (9 atoms, 245 k-points, bands at 4 k-points): 7 s on 4 vCPUs (AMD EPYC).", "Our DFT code, r²SCAN DFPT Γ-point phonons, permittivity and Born charges with their ground state (9 atoms, 245 k-points, 700-point k-mesh for the density and further k-points of its own for the field's response): 25 s on 16 vCPUs (AMD EPYC).", "pydefect, finite-size charge corrections, 7 runs: 2 s each on 4 vCPUs, summing to 14 s.", "Its runs, timed or not, include those on the perfect crystal, and any on an element, but not those behind its hull of competing phases."]}}